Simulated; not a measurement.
{"formula": "BiMgVO5", "space_group": "P2_1/c", "property": "point defect", "of": {"defect": "Al on Mg's site"}, "method": {"name": "r²SCAN supercell at one k-point, searched from several starting structures in PBEsol, corrected for its size, and set against HSE06's band edges", "program": "VASP 6.6.1, with our DFT code for the band edges and the permittivity, and pydefect 0.10.1 for the correction"}, "notes": ["Charges from +1 to −1 were calculated, in a supercell of 96 atoms whose images lie 10.4 Å apart. There, at one mean-value k-point, away from Γ, VASP relaxed ten defect structures with PBEsol, and then, with r²SCAN, the best at each charge that the defect held. A relaxation stops, often at its first step in the second functional, once it is predicted to gain under 4 meV more in the first or 8 meV in the second, and that gain is counted. One that runs out of steps may have up to 50 meV left. The size correction (after Kumagai and Oba) uses a static permittivity of 9 to 22 by axis.", "Only the nearest neighbours are listed, so longer bonds may be left out. In such a compound of Bi and V, HSE06's gap may be too wide as well as too narrow, and the levels' depths err with it. The edges' error also passes into the formation energies of charged states, and of those with a shallow or localised carrier.", "The remaining notes are on the crystal's structure and ground state.", "With spin–orbit coupling a gap in r²SCAN is usually too narrow, so it needn't be nearer the real one than the gap without."], "caution": "Some of these results are doubtful; see the notes after them.", "structure": {"cell": {"a": 5.31, "b": 11.605, "c": 7.847, "beta": 113.03}, "sites": [["Bi", "4e", 0.0656, 0.0947, 0.1796], ["Mg", "4e", 0.4491, 0.079, 0.8236], ["V", "4e", 0.1897, 0.6492, 0.9732], ["O", "4e", 0.1493, 0.1729, 0.6311], ["O", "4e", 0.2373, 0.0261, 0.9837], ["O", "4e", 0.2569, 0.5731, 0.1741], ["O", "4e", 0.2958, 0.5699, 0.8261], ["O", "4e", 0.3261, 0.7145, 0.5155]], "relaxed_in": "r²SCAN", "starting_structure": "a calculated one from the Materials Project"}, "values": {"host_band_gap_eV": 4.4, "stable_charges": [1, 0], "further_charges_may_be_stable": true, "transition_levels": [{"charges": "+1/0", "above_valence_band_eV": 3.26, "below_conduction_band_eV": 1.14, "kind": "electron localised at the defect"}], "formation_energy_with_fermi_level_at_valence_band_top_eV": {"+1": -2.38, "0": 0.89}, "formation_energy_with_fermi_level_in_mid_gap_eV": -0.18, "growth_for_these_energies": {"favours_the_defect": "most", "chemical_potentials_from_elements_at_0_K_eV": {"Al": -4.72, "Mg": -3.84}, "in_equilibrium_with": ["elemental Bi", "solid BiVO₄ from the Materials Project", "solid V₅O₉", "solid MgAl₂O₄ from the Materials Project"]}, "unpaired_electrons": {"+1": 0, "0": 1}, "capture_of_a_carrier": {"charge_before": 0, "captures": "hole", "zero_phonon_line_eV": 3.26, "relaxation_energy_eV": 0.98, "mean_phonon_energy_meV": 79, "huang_rhys_factor": 12.4, "classical_barrier_to_nonradiative_capture_eV": 1.33, "emission_peak_if_radiative_eV": 2.28, "emission_width_at_300_K_eV": 0.68}}, "ground_state": {"method": "r²SCAN", "program": "our DFT code", "energy_above_hull_meV_per_atom": 0, "magnetic_order": "none"}, "notes_on_the_results": {"notes": ["Aligned by the mean electrostatic potential, HSE06's valence-band top lies 0.50 eV below r²SCAN's, and its conduction-band bottom 0.45 eV above r²SCAN's, whose gap is 3.44 eV with the supercell's settings. These values leave out spin–orbit coupling, which narrows the ground state's gap by 0.11 eV. Unless it is said below, a deep level stays put while those edges move, so its depth changes by that edge's shift.", "At the level (+1/0) the electron is localised on a single V (one with 4 O neighbours). Its energy is taken from the orbital that it fills, in the distorted cell with that orbital empty, since r²SCAN would spread it out, and moves with the conduction-band bottom from r²SCAN to HSE06. It isn't known whether the defect can turn negative, since no starting structure put a second electron into the first one's distortion.", "At a charge of +1, it has 6 O at 1.88 to 1.98 Å, where Mg had 6 O at 2.03 to 2.14 Å. At a charge of 0 the defect has the localised electron. 76% of its orbital is on one V. The V's 4 bonds to O, of 1.72 Å, lengthen by 0.06 Å.", "At a charge of 0 the defect can capture a hole from the valence-band top, which frees 3.26 eV. The atoms then move, by 2.6 amu^½ Å in mass-weighted distance, and give 0.98 eV to phonons, so the emission peaks at 2.28 eV. Of that relaxation, 0.31 eV is the correction for the cell's size, mostly for the ions' polarisation beyond it. The motion and its forces are only those within the cell. By the forces that set off that motion, the phonons' mean energy is 79 meV, and so the Huang–Rhys factor is 12. That makes the band 0.65 eV wide at half its height in the cold, and 0.68 eV at 300 K. The two states' parabolas cross 1.3 eV up, which is the classical barrier to capture without light. Any error in HSE06's gap passes into these energies. Stiff modes rule the phonons' mean energy, so the Huang–Rhys factor is a lower bound. The hole is taken from its band's edge, though by this method it first traps itself in this crystal, by 0.47 eV, which would lower the zero-phonon line by as much. In our tests in GaN, this method's emission peaks were 0.15 to 0.9 eV too low.", "At a charge of −1 the extra electrons spread widely from each of the search's usual starting structures that settled in PBEsol, whose conduction band lies too low. So four distorted starting structures were relaxed again at a k-point where that band lies 0.11 eV higher. None gave a settled structure with those electrons localised in the gap. A DX centre isn't ruled out.", "By this method an electron also traps itself in the perfect crystal, by 0.79 eV, so no more than the rest of its depth binds it to the defect.", "O₂ is taken as no richer than at 1000 K and 1 bar, and all else is at 0 K. With the Fermi level less than 2.38 eV above the valence-band top its energy is below zero, so it would form until it had pushed the Fermi level back.", "The remaining notes are on the crystal's structure and ground state.", "Learned potentials relaxed some other structures of this formula and put them higher, and DFT didn't calculate them, so one may still be lower.", "The ground state's band edges weren't searched for again with spin–orbit coupling, so its gap with that may be too wide.", "Without spin–orbit coupling, a wide gap in r²SCAN of an oxide of Bi is typically within about 10% of the measured edge of absorption."], "on_the_method": {"known_error": "Twenty donors' levels were 0.15 eV from measured ones on average, but the seven deeper than 0.1 eV were 0.4 off and the worst 1.4; formation energies were 0.5 eV off for Schottky and Frenkel pairs, nearly all in halides, and a like calculation of neutral oxygen vacancies was 0.8 eV off."}}, "run_times": {"this_property": ["Our DFT code, r²SCAN single point (32 atoms, 24 k-points): 20 s on 4 vCPUs (AMD EPYC).", "Our DFT code, HSE06 single point with band energies (32 atoms, 12 k-points, bands at 5 k-points): 3.6 min on 16 vCPUs (AMD EPYC).", "Our DFT code, r²SCAN single point with band energies (32 atoms, 48 k-points, bands at 4 k-points): 12 s on 16 vCPUs (AMD EPYC).", "Our DFT code, r²SCAN DFPT Γ-point phonons, permittivity and Born charges with their ground state (32 atoms, 24 k-points, further k-points of its own for the field's response): 99 s on 16 vCPUs (AMD EPYC).", "pydefect, finite-size charge corrections, 16 runs: 2 to 4 s each on 4 vCPUs (Intel Xeon), summing to 39 s.", "Its runs, timed or not, include those on the perfect crystal, and any on an element, but not those behind its hull of competing phases."]}}